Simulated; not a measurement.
{"formula": "ZnV3O7", "space_group": "Pnma", "property": "electric field gradients and quadrupole couplings", "method": {"name": "r²SCAN+U (U = 1 eV on V)", "program": "dft", "known_error": "In our tests on 74 crystals, none a known magnet or with a U, 83 quadrupole couplings lay typically 10% from the measured ones, but small ones can be far off, and in four salts with nearly degenerate d orbitals Fe's Mössbauer splittings were mostly 1.6 to 3 times too large."}, "notes": ["The gradients are for atoms at rest. Vzz is the tensor's principal value of largest size. A coupling is the size of eQVzz/h, for the isotope's tabulated quadrupole moment Q (Stone, IAEA, INDC(NDS)-0833, 2021). A site's number counts its element's sites in the structure's order.", "The gradients are those of the magnetic state, whose order, uneven filling of the orbitals or slight distortion can give a site a gradient or an asymmetry that the structure's symmetry forbids. Where it makes a site's atoms differ, the largest is given. An NQR line leaves out the hyperfine field of that order, which would split it.", "The remaining notes are on the crystal's structure and ground state.", "r²SCAN+U can choose the wrong magnetic order, or give one to a crystal that really has none.", "A U can give moments to a compound with one d electron that really has none, as it does the metal SrVO₃, and VO₂, whose ions really pair."], "caution": "The crystal's structure or ground state is in some doubt; see the notes after the results.", "values": {"sites": {"Zn": {"Vzz_1e21_V_per_m2": 6.37, "asymmetry": 0.21, "isotope": "67Zn", "quadrupole_coupling_size_MHz": 18.8, "highest_NQR_line_MHz": 5.59}, "V1": {"Vzz_1e21_V_per_m2": 8.26, "asymmetry": 0.09, "Vzz_axis": "towards a neighbouring O", "isotope": "51V", "quadrupole_coupling_size_MHz": 10.4, "highest_NQR_line_MHz": 2.22}, "V2": {"Vzz_1e21_V_per_m2": 7.41, "asymmetry": 0.52, "Vzz_axis": "at 15° to its shortest bond (to O)", "isotope": "51V", "quadrupole_coupling_size_MHz": 9.32, "highest_NQR_line_MHz": 1.94}, "O1": {"Vzz_1e21_V_per_m2": 2.03, "asymmetry": 0.05, "isotope": "17O", "quadrupole_coupling_size_MHz": 1.25, "highest_NQR_line_MHz": 0.376}, "O2": {"Vzz_1e21_V_per_m2": 2.92, "asymmetry": 0.58, "isotope": "17O", "quadrupole_coupling_size_MHz": 1.81, "highest_NQR_line_MHz": 0.513}, "O3": {"Vzz_1e21_V_per_m2": -1.1, "asymmetry": 0.73, "isotope": "17O", "quadrupole_coupling_size_MHz": 0.682, "highest_NQR_line_MHz": 0.189}, "O4": {"Vzz_1e21_V_per_m2": -2.92, "asymmetry": 0.56, "isotope": "17O", "quadrupole_coupling_size_MHz": 1.81, "highest_NQR_line_MHz": 0.513}}}, "structure": {"cell": {"a": 9.985, "b": 10.087, "c": 5.322}, "sites": [["Zn", "4c", 0.0611, 0.25, 0.1165], ["V", "4c", 0.2818, 0.25, 0.7246], ["V", "8d", 0.1851, 0.5295, 0.7338], ["O", "4c", 0.4451, 0.25, 0.707], ["O", "8d", 0.0353, 0.5954, 0.7374], ["O", "8d", 0.2094, 0.1211, 0.9714], ["O", "8d", 0.219, 0.1145, 0.5016]], "relaxed_in": "r²SCAN+U (U = 1 eV on V)", "starting_structure": "a calculated one from the Alexandria database"}, "ground_state": {"method": "r²SCAN+U", "program": "dft", "energy_above_hull_meV_per_atom": 40, "magnetic_order": "ferromagnetic"}, "notes_on_the_results": {"notes": ["By Löwdin's projections, V1's d orbitals hold 3.27 electrons, and dxy + dx²−y² − (dxz + dyz)/2 − dz² is +0.38, with z along the axis of Vzz; V2's d orbitals hold 3.25 electrons, and dxy + dx²−y² − (dxz + dyz)/2 − dz² is +0.34, with z along the axis of Vzz. These counts move charge from anions to cations, so they compare only between sites with like neighbours, and to about 0.03 electron. A positive imbalance makes Vzz more positive, but uneven p orbitals, which aren't counted, often outweigh it.", "The remaining notes are on the crystal's structure and ground state.", "The electrons with a U may settle in several states, and this is the lowest that a search found in this cell."]}, "run_times": {"this_property": ["r²SCAN+U single point with electric field gradients (44 atoms, 72 k-points, spin-polarised): 77 s on 16 vCPUs (AMD EPYC).", "r²SCAN+U single point (44 atoms, 72 k-points, spin-polarised): 73 s on 16 vCPUs (AMD EPYC).", "Together these used 40 vCPU-minutes."]}}